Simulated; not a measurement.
{"conductor": "Al (fcc)", "space_group": "Fm-3m (225)", "shape": "a free-standing (111) film", "atoms_in_the_bare_cut's_repeat": "Al3", "cover_on_the_upper_face": "Cl", "nominal_thickness_nm_at_r²SCAN's_lattice": 0.69, "series": ["The (111) films of Al (fcc), with Cl on the upper face", "Covers on the 0.69 nm (111) film of Al (fcc)"], "about": "The ballistic conductance counts the channels that are open along the current, with the atoms at rest. It's the most that this perfect periodic structure could pass, with ideal contacts, and isn't a resistivity: a real line conducts far less once it's longer than a mean free path, and roughness can scatter its surface's states most.", "method": "Plane-wave PAW DFT in VASP, in r²SCAN, PBEsol and RPBE, at 450 eV, with the datasets Al and Cl, about 13 Å of vacuum and no dipole correction. The structure is r²SCAN's, and in PBEsol and RPBE it's scaled evenly to that method's own bulk volume, without being relaxed again. The self-consistent run, which gives the work function, has a Gaussian smearing of 0.06 eV, and k-points that span 96 Å or more. In its fixed potential we took the bands and their slopes at 1256 k-points in r²SCAN, on a mesh that is 3 times as fine near the Fermi level. Our own script then continued each level linearly across its cell of that mesh, found the chemical potential at 300 K, and averaged the number of open channels over the electrons' energies. The bulk's values are calculated likewise, along the same direction. The nominal thickness is that of a layer that holds the conductor's atoms at the bulk's mean volume for an atom. The adsorption energy is over the bare film and half of a molecule of Cl2, at 0 K and with no zero-point energy, so a negative one binds. 1 fΩ m² is 10⁻¹⁵ Ω m², and one quantum is 77.5 µS.", "structure_found_by": "It's a flat cut through the crystal. It keeps r²SCAN's bulk lattice along its plane, in the shortest repeat. PBEsol relaxed all its atoms, both as cut and from a shaken start with no symmetry. The shaken one ended no lower, to within 4 meV, so r²SCAN then relaxed the other. Longer repeats and other packings weren't searched, so it needn't be the lowest form, and a real film might reconstruct or break up. One Cl atom in each 2 of those repeats was then set on the upper face at 6 places in turn, and the whole film was shaken and relaxed in PBEsol. Those ended up to 0.16 eV apart, and r²SCAN relaxed the lowest, in any symmetry that it nearly had and that cost it no energy. It did the same for the next that was over 0.02 eV higher, and this is the lower of the two. Other coverages, other orders and starts beneath the face weren't tried. The cover has one atom in every 2 repeats of the bare film, or 7.3 per nm². It's perfectly ordered, so it changes the bands but scatters nothing. Its atoms lie 2.8 Å apart, in rows that are 4.9 Å apart and run at 60° to [10-1] and 30° to [1-21]. r²SCAN's relaxation has 0.1 eV of smearing, and k-points that span 40 Å or more. With those it also tried a start with parallel moments and one with mixed signs. No moment of 0.1 μB stayed that lowers the cell by 3 meV, so the final runs start with no spin.", "tests": "Our sums gave free electrons' exact conductance within 1% in one, two and three dimensions, but they can miscount at a node or a small gap, usually upwards, unless the mesh there is very fine. Several metals' bulk conductances are within about 1% of those that a second code, our DFT code, gave by another method, and CoSi's and CuAl2's within 3%. A finer mesh moved most tested bulks' by at most about 1%. In seven films, of Cu, Ru, Mo, NiAl, MoP, CoSi and NbAs, a cutoff of 600 eV, 5 Å more vacuum, denser k-points or a finer mesh for the bands moved r²SCAN's conductance by at most 1.1%, its excess energy by 0.4% and its work function by 0.03 eV (0.7%). ", "lab_check": "The conductance hasn't been checked against measurements. The work functions missed our check, on 24 clean faces of ten elements, in films of 1.5 nm or more, against Derry, Kern and Worth's recommended values (as arXiv:1902.07811 quotes them). On average r²SCAN's were 0.28 eV (5.9%) off, PBEsol's 0.20 eV (4.2%) and RPBE's 0.41 eV (8.7%), mostly too low, where our mark was 5%. Their changes between faces were 38 to 43% off, against a mark of 35%, though about 89% had the right sign.", "doubts": ["Some of these results are doubtful; see the notes after them."], "results": {"r²SCAN": {"ballistic_conductance_along": {"[10-1]": {"in_quanta_of_2e2_over_h_per_nm_of_width": 12.6, "per_area_of_the_cross_section_per_fOhm_m2": 1.42, "the_bulk's_per_fOhm_m2": 1.37, "over_the_bulk's": 1.03, "over_the_bare_film's": 1.16, "quanta_with_the_chemical_potential_shifted_by_eV": {"-0.2": 12.1, "-0.1": 12.3, "+0.1": 12.9, "+0.2": 13.3}, "conductivity_over_the_bulk's_if_all_states_had_one_lifetime": 0.891}, "[1-21]": {"in_quanta_of_2e2_over_h_per_nm_of_width": 12.5, "per_area_of_the_cross_section_per_fOhm_m2": 1.4, "the_bulk's_per_fOhm_m2": 1.42, "over_the_bulk's": 0.983, "over_the_bare_film's": 1.1, "quanta_with_the_chemical_potential_shifted_by_eV": {"-0.2": 12.5, "-0.1": 12.6, "+0.1": 12.8, "+0.2": 13.5}, "conductivity_over_the_bulk's_if_all_states_had_one_lifetime": 0.845}}, "density_of_states_at_the_chemical_potential_per_eV_and_atom_of_the_conductor": 0.421, "the_bulk's_density_of_states": 0.375, "mean_of_the_two_faces'_work_functions_eV": 4.37, "adsorption_energy_eV_per_atom": -1.61}, "PBEsol": {"lengths_scaled_by": 1.0072, "ballistic_conductance_along": {"[10-1]": {"in_quanta_of_2e2_over_h_per_nm_of_width": 13.1, "per_area_of_the_cross_section_per_fOhm_m2": 1.45, "the_bulk's_per_fOhm_m2": 1.46, "over_the_bulk's": 0.999, "over_the_bare_film's": 1.12, "quanta_with_the_chemical_potential_shifted_by_eV": {"-0.2": 13.0, "-0.1": 13.1, "+0.1": 13.5, "+0.2": 13.8}, "conductivity_over_the_bulk's_if_all_states_had_one_lifetime": 0.864}, "[1-21]": {"in_quanta_of_2e2_over_h_per_nm_of_width": 12.9, "per_area_of_the_cross_section_per_fOhm_m2": 1.44, "the_bulk's_per_fOhm_m2": 1.5, "over_the_bulk's": 0.957, "over_the_bare_film's": 1.07, "quanta_with_the_chemical_potential_shifted_by_eV": {"-0.2": 13.3, "-0.1": 13.1, "+0.1": 13.3, "+0.2": 13.6}, "conductivity_over_the_bulk's_if_all_states_had_one_lifetime": 0.823}}, "density_of_states_at_the_chemical_potential_per_eV_and_atom_of_the_conductor": 0.455, "the_bulk's_density_of_states": 0.405, "mean_of_the_two_faces'_work_functions_eV": 4.4, "adsorption_energy_eV_per_atom": -1.62}, "RPBE": {"lengths_scaled_by": 1.0187, "ballistic_conductance_along": {"[10-1]": {"in_quanta_of_2e2_over_h_per_nm_of_width": 13.0, "per_area_of_the_cross_section_per_fOhm_m2": 1.43, "the_bulk's_per_fOhm_m2": 1.44, "over_the_bulk's": 0.994, "over_the_bare_film's": 1.13, "quanta_with_the_chemical_potential_shifted_by_eV": {"-0.2": 13.1, "-0.1": 13.0, "+0.1": 13.5, "+0.2": 13.7}, "conductivity_over_the_bulk's_if_all_states_had_one_lifetime": 0.865}, "[1-21]": {"in_quanta_of_2e2_over_h_per_nm_of_width": 12.9, "per_area_of_the_cross_section_per_fOhm_m2": 1.42, "the_bulk's_per_fOhm_m2": 1.48, "over_the_bulk's": 0.955, "over_the_bare_film's": 1.07, "quanta_with_the_chemical_potential_shifted_by_eV": {"-0.2": 13.3, "-0.1": 13.0, "+0.1": 13.3, "+0.2": 13.5}, "conductivity_over_the_bulk's_if_all_states_had_one_lifetime": 0.823}}, "density_of_states_at_the_chemical_potential_per_eV_and_atom_of_the_conductor": 0.463, "the_bulk's_density_of_states": 0.411, "mean_of_the_two_faces'_work_functions_eV": 4.35, "adsorption_energy_eV_per_atom": -1.34}}, "agreement_on_the_conductance_per_area": {"[10-1]": {"range_across_methods_as_percent_of_their_mean": 3, "it_is": "within 3% of the bulk's in at least one method"}, "[1-21]": {"range_across_methods_as_percent_of_their_mean": 3, "it_is": "within 3% of the bulk's in at least one method"}}, "inside_the_film": {"about": "In r²SCAN. The shares of the conductance along [10-1] weigh each state by its projections on the atoms' spheres, which favour d orbitals.", "layers": 3, "spacings_of_the_top_layers_in_the_bulk_and_here_A": [[2.303, 2.386], [2.303, 2.431]], "the_cover": {"atoms_per_nm2": 7.3, "height_over_the_conductor's_highest_atom_A": 1.81, "bonds_within_1.25_times_its_shortest_A": {"Al": [2.3, 2.3]}, "percent_of_the_conductance": 6.3}, "percent_of_the_conductance_by_layer_from_the_top": [["Al2", 28.6], ["Al2", 32.0], ["Al2", 33.1]]}, "structure_in_r²SCAN": {"repeat_A": [[4.2303, 2.4424, 0.0], [-1.4101, 2.4424, 0.0]], "currents'_directions": {"[10-1]": [1.0, 0.0, 0.0], "[1-21]": [0.0, -1.0, 0.0]}, "atoms_A": [["Al", 3.511, 2.031, 6.917], ["Al", 1.419, 0.823, 10.054], ["Al", -0.689, -0.394, 11.617], ["Al", 4.924, 4.475, 7.537], ["Al", 2.823, 3.262, 9.262], ["Al", 0.725, 2.051, 12.471], ["Cl", 1.421, 0.825, 14.282]]}, "notes_on_the_results": {"doubts": ["An atom moved by 1.0 Å from the bare film, so this has partly rebuilt itself, and may no longer have the named faces or the crystal's packing.", "Cl atoms this close in their rows probably repel one another, so they bind more weakly than in a sparser cover, and their overlap may be much of the change in conductance."]}, "run_times": ["r²SCAN relaxation of a bulk crystal, in VASP, 2 runs (1 atoms): 12 to 28 s each on 16 vCPUs (AMD EPYC).", "r²SCAN bands of a bulk crystal, in VASP (1 atoms): 173 s on 16 vCPUs (AMD EPYC).", "PBEsol relaxation of a bulk crystal, in VASP, 2 runs (1 atoms): 6 to 7 s each on 16 vCPUs (AMD EPYC).", "PBEsol bands of a bulk crystal, in VASP (1 atoms): 65 s on 16 vCPUs (AMD EPYC).", "RPBE relaxation of a bulk crystal, in VASP, 2 runs (1 atoms): 6 to 8 s each on 16 vCPUs (AMD EPYC).", "RPBE bands of a bulk crystal, in VASP (1 atoms): 56 s on 16 vCPUs (AMD EPYC).", "PBEsol relaxation of a film, in VASP, 10 runs (3 to 7 atoms): 11 to 566 s each on 16 vCPUs (AMD EPYC, Intel Xeon).", "r²SCAN relaxation of a film, in VASP, 3 runs (3 to 7 atoms): 45 to 1,676 s each on 16 vCPUs (AMD EPYC).", "r²SCAN single point of a film, in VASP, 7 runs (3 to 7 atoms): 41 to 245 s each on 16 vCPUs (AMD EPYC, Intel Xeon).", "r²SCAN bands of a film, in VASP, 2 runs (3 to 7 atoms): 410 to 2,314 s each on 16 vCPUs (AMD EPYC, Intel Xeon).", "r²SCAN single point of a bulk crystal, in VASP (1 atoms): 369 s on 16 vCPUs (Intel Xeon).", "PBEsol bands of a film, in VASP, 2 runs (3 to 7 atoms): 186 to 825 s each on 16 vCPUs (AMD EPYC, Intel Xeon).", "PBEsol single point of a bulk crystal, in VASP (1 atoms): 59 s on 16 vCPUs (AMD EPYC).", "RPBE bands of a film, in VASP, 2 runs (3 to 7 atoms): 134 to 1,208 s each on 16 vCPUs (AMD EPYC).", "RPBE single point of a bulk crystal, in VASP (1 atoms): 100 s on 16 vCPUs (Intel Xeon).", "r²SCAN relaxation of a molecule, in VASP, 2 runs (2 atoms): 20 to 36 s each on 16 vCPUs (Intel Xeon).", "r²SCAN single point of a molecule, in VASP (2 atoms): 18 s on 16 vCPUs (AMD EPYC).", "PBEsol single point of a film, in VASP (3 atoms): 45 s on 16 vCPUs (AMD EPYC).", "PBEsol relaxation of a molecule, in VASP, 2 runs (2 atoms): 10 to 11 s each on 16 vCPUs (Intel Xeon).", "PBEsol single point of a molecule, in VASP (2 atoms): 6 s on 16 vCPUs (Intel Xeon).", "RPBE single point of a film, in VASP (3 atoms): 40 s on 16 vCPUs (AMD EPYC).", "RPBE relaxation of a molecule, in VASP, 2 runs (2 atoms): 8 to 14 s each on 16 vCPUs (AMD EPYC).", "RPBE single point of a molecule, in VASP (2 atoms): 9 s on 16 vCPUs (AMD EPYC)."]}